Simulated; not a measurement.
{"formula": "Rh2NiSn", "space_group": "I4/mmm", "property": "relaxed structure and formation energy", "method": {"name": "r²SCAN", "program": "dft", "known_error": "On magnetic metals in our tests, it missed measured formation enthalpies by 0.08 eV per atom and volumes by 2% on average. Its competing phases and elements may have used any of our builds. Put on one zero, their energies agreed within 0.13 meV per atom in nine of ten, but about one magnetic run in fifty ended in another state."}, "notes": ["A learned potential took the relaxation's first steps, and DFT finished it. No distortion of lower symmetry was looked for, except any that an order of spins or orbitals brings, so the crystal may be unstable against one.", "The values with spin–orbit coupling rest on a further run, with no atom moved and the spins started along c. All the others leave it out.", "The hull is built from a list of measured and predicted phases of these elements, in the same method. Most of those were relaxed by a learned potential and then loosely by DFT, which in a few left the potential's cell as it was.", "In our tests the cohesive energies of 22 transition metals missed by 0.4 eV per atom on average, and a compound carries its elements' errors in proportion.", "The states at the Fermi level are averaged over about 0.1 eV.", "The formation energy is relative to fcc Rh, ferromagnetic fcc Ni and grey Sn.", "r²SCAN puts grey tin, the reference for Sn, about 0.1 eV per atom too far below white tin, the metal (against the real difference in Mehl et al., arXiv:2010.07168). So a metal's formation energy can be about 0.1 eV too high for each Sn atom, as our fit to measured intermetallics also finds, with a wide scatter. That changes its energy above the hull only where elemental Sn is a competing phase.", "r²SCAN can give a metal moments that are too large, or that the real one lacks, and can choose the wrong order."], "values": {"formation_energy_eV_per_atom": -0.288, "energy_above_hull_meV_per_atom": 0, "cohesive_energy_eV_per_atom": 4.99, "band_gap_eV": 0.0, "states_at_fermi_level_per_eV_per_atom": 0.66, "unenhanced_sommerfeld_coefficient_mJ_per_K2_per_mol_of_atoms": 1.56, "density_g_per_cm3": 11.0, "volume_Å3_per_atom": 14.47, "magnetic_order": "ferromagnetic", "kind_of_order_is_decided_in_this_method": true, "net_moment_μB_per_formula_unit": 1.5, "formation_energy_with_spin_orbit_eV_per_atom": -0.284, "band_gap_with_spin_orbit_eV": 0.0, "states_at_fermi_level_with_spin_orbit_per_eV_per_atom": 0.68, "dimensions_of_bonding": 3, "is_polar": false, "nearest_neighbours_Å": {"Rh–Ni": 2.68, "Rh–Sn": 2.68}, "neighbours": {"Rh": "4 Ni at 2.68 Å, 4 Sn at 2.68 Å and 4 Rh at 2.89 Å [cuboctahedron]", "Ni": "8 Rh at 2.68 Å and 4 Sn at 2.89 Å [cuboctahedron]", "Sn": "8 Rh at 2.68 Å and 4 Ni at 2.89 Å [cuboctahedron]"}, "lowest_mixture_of_other_formulas": [{"formula": "Rh2Sn", "space_group": "Pnma", "share_of_atoms": 0.75, "formation_energy_eV_per_atom": -0.373, "structure_is_from": "the Materials Project"}, {"formula": "Ni", "share_of_atoms": 0.25}], "energy_above_that_mixture_meV_per_atom": -8}, "measured": ["Measured on Rh2NiSn (phase not stated): saturation moment per atom 0.15 μB (4.2 K, in 66 kOe).", "Measured on Rh2NiSn (L2_1 Heusler, Fm-3m): saturation moment per atom 0.15 μB (4.2 K, in 66 kOe field).", "Measured on NiSnRh2 (Fm-3m): volume 14.44 Å³/atom (diffraction)."], "structure": {"cell": {"a": 4.082, "c": 6.947}, "sites": [["Rh", "4d", 0, 0.5, 0.25], ["Ni", "2a", 0, 0, 0], ["Sn", "2b", 0, 0, 0.5]], "relaxed_in": "r²SCAN", "before_relaxation": {"source": "a guess, made by putting other elements into another crystal's structure, and relaxing or resizing it with learned potentials", "space_group": "I4/mmm", "cell": {"a": 4.094, "c": 6.937}, "sites": [["Rh", "4d", 0, 0.5, 0.25], ["Ni", "2a", 0, 0, 0], ["Sn", "2b", 0, 0, 0.5]]}}, "notes_on_the_results": {"notes": ["Another structure of this formula, a measured one (COD 1522972) in space group Fm-3m, lies 20 meV per atom above the crystal.", "The relaxed crystal is itself among the listed phases, one built by analogy with a form of Rh₂FeSn."]}, "run_times": {"relaxation_and_ground_state": ["The learned potential PET-OMat, first guess at the structure, which DFT may not use (4 atoms): 10 s on 4 vCPUs (AMD EPYC).", "r²SCAN single point, 10 runs: from 6 s (4 atoms, 600 k-points, light settings) to 29 s (16 atoms, 144 k-points, spin-polarised, light settings) on 4 vCPUs (AMD EPYC), summing to 2.4 min.", "r²SCAN single point, 3 runs (spin-polarised): from 11 s (16 atoms, 144 k-points, light settings) to 37 s (16 atoms, 972 k-points) on 16 vCPUs (AMD EPYC), summing to 62 s.", "r²SCAN relaxation (4 atoms, 9×9×9 k-mesh, spin-polarised, 4 steps): 14 s on 4 vCPUs (AMD EPYC).", "r²SCAN relaxation, 3 runs (spin-polarised): from 14 s (8 atoms, 320 k-points, 5 steps) to 19 s (8 atoms, 810 k-points, 4 steps) on 16 vCPUs (AMD EPYC), summing to 49 s.", "r²SCAN single point with band energies (4 atoms, 3,888 k-points, bands at 301 k-points, spin-polarised): 16 s on 16 vCPUs (AMD EPYC).", "r²SCAN single point with density of states (4 atoms, 14×14×14 k-mesh, spin-polarised): 11 s on 16 vCPUs (AMD EPYC).", "r²SCAN+SOC single point with density of states (4 atoms, 14×14×14 k-mesh): 24 s on 16 vCPUs (AMD EPYC).", "Together these used 54 vCPU-minutes."]}}